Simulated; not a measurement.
{"formula": "BaTe6", "space_group": "P2_1/m", "property": "band gap", "method": {"name": "HSE06, without phonons or spin–orbit coupling, but for the values that name the coupling", "program": "dft", "known_error": "In our tests HSE06 closed several narrow gaps, of up to 0.3 eV, and an optical one of 0.75 eV. A zero can also be false where the real crystal has a lower symmetry."}, "notes": ["The calculation keeps the crystal's symmetry, so it could miss a gap that needs orbitals or charges to order, or atoms to pair."], "structure": {"cell": {"a": 6.424, "b": 6.187, "c": 13.047, "beta": 101.02}, "sites": [["Ba", "2e", 0.1416, 0.25, 0.3735], ["Te", "2e", 0.0259, 0.25, 0.0254], ["Te", "2e", 0.1518, 0.25, 0.6832], ["Te", "2e", 0.3811, 0.25, 0.8925], ["Te", "2e", 0.6606, 0.25, 0.7015], ["Te", "2e", 0.6604, 0.25, 0.1249], ["Te", "2e", 0.6892, 0.25, 0.4898]], "relaxed_in": "r²SCAN+rVV10", "starting_structure": "a calculated one from the Open Quantum Materials Database"}, "values": {"band_gap_eV": 0.0, "band_gap_with_spin_orbit_eV": 0.0}, "ground_state": {"method": "r²SCAN+rVV10", "program": "dft", "energy_above_hull_meV_per_atom": 111, "band_gap_eV": 0.0, "band_gap_with_spin_orbit_eV": 0.0, "magnetic_order": "none"}, "notes_on_the_results": {"notes": ["When HSE06 is made self-consistent with spin–orbit coupling, there is still no gap."]}, "run_times": {"this_property": ["HSE06 single point with band energies (14 atoms, 36 k-points, bands at 6 k-points): 34 s on 32 vCPUs (AMD EPYC).", "r²SCAN+SOC single point with band energies (14 atoms, 60 k-points, with a search for the band edges over many further k-points): 40 s on 16 vCPUs (AMD EPYC).", "HSE06+SOC single point with band energies (14 atoms, 36 k-points, bands at 1 k-point): 7.2 min on 8 vCPUs (AMD EPYC).", "r²SCAN single point (14 atoms, 24 k-points): 14 s on 4 vCPUs (AMD EPYC).", "r²SCAN single point (14 atoms, 180 k-points): 12 s on 16 vCPUs (AMD EPYC).", "r²SCAN single point with band energies (14 atoms, 96 k-points, bands at 152 k-points): 28 s on 16 vCPUs (AMD EPYC).", "Together these used 98 vCPU-minutes."]}}